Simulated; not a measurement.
{"formula": "Zr5Sn2C3", "space_group": "R-3m", "property": "electric field gradients and quadrupole couplings", "method": {"name": "r²SCAN", "program": "dft", "known_error": "In our tests on 74 crystals, 83 quadrupole couplings of various elements lay typically 10% from the measured ones, and within 25% four times in five, though small ones can be far off."}, "notes": ["The gradients are for atoms at rest. Vzz is the tensor's principal value of largest size. A coupling is the size of eQVzz/h, for the isotope's tabulated quadrupole moment Q (Stone, IAEA, INDC(NDS)-0833, 2021). A site's number counts its element's sites in the structure's order.", "Spin–orbit coupling is left out, which can move the gradients at and beside Sn. In our tests it moved some heavy elements' by next to nothing, and Bi's in Bi₂Se₃ by over half."], "caution": "Some of these results are doubtful; see the notes after them.", "structure": {"cell": {"a": 3.376, "c": 51.924}, "sites": [["Zr", "3a", 0, 0, 0], ["Zr", "6c", 0, 0, 0.1905], ["Zr", "6c", 0, 0, 0.2838], ["Sn", "6c", 0, 0, 0.0961], ["C", "3b", 0, 0, 0.5], ["C", "6c", 0, 0, 0.3603]], "relaxed_in": "r²SCAN", "starting_structure": "a calculated one, made by putting other elements into a structure from the Materials Project or the Crystallography Open Database and relaxing it with the learned potential PET-OMat"}, "values": {"sites": {"Zr1": {"Vzz_1e21_V_per_m2": -0.17, "asymmetry": 0.0, "Vzz_axis": "along c", "isotope": "91Zr", "quadrupole_coupling_size_MHz": 0.739, "highest_NQR_line_MHz": 0.222}, "Zr2": {"Vzz_1e21_V_per_m2": 3.95, "asymmetry": 0.0, "Vzz_axis": "along c", "isotope": "91Zr", "quadrupole_coupling_size_MHz": 16.8, "highest_NQR_line_MHz": 5.04}, "Zr3": {"Vzz_1e21_V_per_m2": 4.26, "asymmetry": 0.0, "Vzz_axis": "along c", "isotope": "91Zr", "quadrupole_coupling_size_MHz": 18.1, "highest_NQR_line_MHz": 5.44}, "Sn": {"Vzz_1e21_V_per_m2": -31.4, "asymmetry": 0.0}, "C1": {"Vzz_1e21_V_per_m2": 0.14, "asymmetry": 0.0}, "C2": {"Vzz_1e21_V_per_m2": 0.39, "asymmetry": 0.0}}}, "ground_state": {"method": "r²SCAN", "program": "dft", "energy_above_hull_meV_per_atom": 0, "magnetic_order": "none"}, "notes_on_the_results": {"notes": ["At Zr1, a coarser mesh of k-points changes the gradient by 11%.", "At Sn, C1 and C2, a coarser mesh of k-points may change the gradient by up to a quarter, or by 0.04 × 10²¹ V/m² where it is small."]}, "run_times": {"this_property": ["r²SCAN single point with electric field gradients, 2 runs (10 atoms): 9 s (1,323 k-points) and 18 s (2,704 k-points) on 16 vCPUs (AMD EPYC)."]}}